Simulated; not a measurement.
{"formula": "Al2AsP", "space_group": "I-42d", "property": "surface energy and band edges", "of": {"face": "(1 1 0)", "termination": "Al2AsP, with Al2AsP at 1.97 Å beneath it as cut"}, "method": {"name": "r²SCAN on a slab, with HSE06 for the band edges that are marked so", "program": "dft", "known_error": "In our tests on ten faces, ionisation energies were on average 0.4 eV off in HSE06 and 0.8 in r²SCAN, and up to 1.1 and 1.7 too low (MgO), and seven faces' affinities 0.3 and 0.4 eV off on average, and up to 0.9 and 1.2; the surface energy is untested."}, "notes": ["The band edges are the crystal's own, and leave out the face's states in the gap.", "The cut breaks 4.5 Al–As (2.45 Å) and 4.5 Al–P (2.38 Å) bonds per nm², for the two new faces together.", "The slab is bare and stoichiometric. A learned potential (PET-OMat) chose its cut and starting positions, from which r²SCAN relaxed it, with its middle held. A reconstruction may have been missed.", "The remaining notes are on the crystal's structure and ground state.", "The gap in r²SCAN is typically 20 to 30% too narrow, by our tests."], "values": {"surface_energy_J_per_m2": 0.95, "ionisation_energy_eV": 5.77, "electron_affinity_eV": 3.93, "ionisation_energy_hse06_eV": 5.99, "electron_affinity_hse06_eV": 3.83, "gap_at_face_eV": 1.46, "empty_surface_states_below_conduction_bottom_eV": 0.38, "tensile_surface_stress_averaged_over_directions_N_per_m": 0.6, "outer_atoms_move_out_from_slab_middle_A": {"Al": -0.45, "As": 0.23, "P": 0.15}}, "structure": {"cell": {"a": 5.578, "c": 11.148}, "sites": [["Al", "8d", 0.2611, 0.25, 0.125], ["As", "4a", 0, 0, 0], ["P", "4b", 0, 0, 0.5]], "relaxed_in": "r²SCAN", "starting_structure": "a calculated one from the Alexandria database", "slab": {"atoms": 40, "thickness_A": 19.7, "surface_cell": {"a": 6.83, "b": 6.83, "gamma": 109.4}}}, "ground_state": {"method": "r²SCAN", "program": "dft", "energy_above_hull_meV_per_atom": 3, "magnetic_order": "none"}, "run_times": {"this_property": ["The learned potential PET-OMat, first guess at the structure, which DFT may not use (8 atoms): 8 s on 4 vCPUs (AMD EPYC).", "The learned potential PET-OMat, screening and relaxations of candidate slabs, 3 runs (at most 128 atoms): from 42 s (1 face) to 4.5 min (13 faces) on 16 vCPUs (AMD EPYC), summing to 6.5 min.", "r²SCAN relaxation in a fixed cell, 6 runs (cell with vacuum): from 11 s (24 atoms, 9 k-points, 6 steps) to 45 s (72 atoms, 6 k-points, 5 steps) on 16 vCPUs (AMD EPYC), summing to 2.6 min.", "r²SCAN single point, 8 runs: from 8 s (8 atoms, 63 k-points) to 28 s (48 atoms, 3 k-points, cell with vacuum) on 4 vCPUs (AMD EPYC), summing to 2.4 min.", "r²SCAN single point, 4 runs (cell with vacuum): from 17 s (32 atoms, 16 k-points) to 38 s (72 atoms, 8 k-points) on 16 vCPUs (AMD EPYC), summing to 98 s.", "r²SCAN single point with band energies, 3 runs (cell with vacuum): from 38 s (32 atoms, 16 k-points, bands at 28 k-points) to 81 s (72 atoms, 8 k-points, bands at 18 k-points) on 16 vCPUs (AMD EPYC), summing to 2.7 min.", "r²SCAN single point with band energies (8 atoms, 75 k-points, bands at 1 k-point): 6 s on 4 vCPUs (AMD EPYC).", "HSE06 single point with band energies (8 atoms, 75 k-points, bands at 1 k-point): 16 s on 16 vCPUs (AMD EPYC).", "HSE06 single point, 3 runs (cell with vacuum): from 84 s (24 atoms, 4 k-points) to 13 min (48 atoms, 3 k-points) on 16 vCPUs (AMD EPYC), summing to 19 min.", "Together these used 8.9 vCPU-hours.", "These runs were for 3 cuts of its faces together."]}}